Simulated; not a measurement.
{"formula": "NaScBr3", "space_group": "P-1", "property": "magnetic ground state among collinear orders", "method": {"name": "r²SCAN+rVV10", "program": "dft", "known_error": "On insulators without a U in our tests, it told rightly whether a magnet has a net moment or is an antiferromagnet in 124 of 135, missed measured ordered moments by 0.4 μB on average, and gave an order to 9 of 22 that really have none. Its competing phases and elements may have used any of our builds. Put on one zero, their energies agreed within 0.13 meV per atom in nine of ten, but about one magnetic run in fifty ended in another state."}, "notes": ["The moments are spins alone, and a site's is that within a sphere whose radius is about 0.4 of its atom's shortest bond.", "A label such as Sc2 counts that element's sites, in the structure's order.", "Without a U, the gap in r²SCAN+rVV10 of a compound with moments on an open d shell can be several times too narrow."], "caution": "Some of these results are doubtful; see the notes after them.", "structure": {"cell": {"a": 7.306, "b": 7.813, "c": 9.622, "alpha": 91.26, "beta": 103.41, "gamma": 90.44}, "sites": [["Na", "2i", 0.2148, 0.1243, 0.4631], ["Na", "2i", 0.2185, 0.6245, 0.4577], ["Sc", "2i", 0.3745, 0.656, 0.8606], ["Sc", "2i", 0.3884, 0.1283, 0.8706], ["Br", "2i", 0.021, 0.6327, 0.6924], ["Br", "2i", 0.027, 0.1302, 0.693], ["Br", "2i", 0.2371, 0.8915, 0.0182], ["Br", "2i", 0.262, 0.3927, 0.0126], ["Br", "2i", 0.4567, 0.3808, 0.6754], ["Br", "2i", 0.4596, 0.8806, 0.6675]], "relaxed_in": "r²SCAN+rVV10", "starting_structure": "a calculated one from the Alexandria database"}, "values": {"magnetic_order": "antiferromagnetic", "kind_of_order_is_decided_in_this_method": true, "net_moment_μB_per_formula_unit": 0.0, "site_moments_μB": {"Sc2": [0.63, -0.63], "Sc1": [0.55, -0.55]}, "list_of_orders_from_another_structure_or_filling": [{"order": "spins opposed in none of the Sc–Sc pairs at 3.34 Å, all at 6.97 Å and all at 7.89 Å", "energy_meV_per_magnetic_atom": -0.4}, {"order": "spins opposed in none of the Sc–Sc pairs at 3.34 Å, all at 6.97 Å and none at 7.89 Å", "energy_meV_per_magnetic_atom": -0.4}, {"order": "parallel spins", "energy_meV_per_magnetic_atom": 0}, {"order": "spins opposed in none of the Sc–Sc pairs at 3.34 Å, none at 6.97 Å and all at 7.89 Å", "energy_meV_per_magnetic_atom": 0.0}, {"order": "the ground state's order (spins opposed in 1/4 of the Sc–Sc pairs at 3.34 Å, 3/4 at 6.97 Å and 1/4 at 7.89 Å)", "energy_meV_per_magnetic_atom": 18.9}]}, "ground_state": {"method": "r²SCAN+rVV10", "program": "dft", "energy_above_hull_meV_per_atom": 52}, "notes_on_the_results": {"notes": ["By their coarse meshes of k-points, the list's energies can be several meV off.", "The runs in the list of orders had another structure, spin state or filling of the orbitals than the ground state, so their energies don't measure the coupling of its spins.", "The crystal's relaxation began in space group P2_1/m with 10 atoms in the primitive cell, and didn't keep that symmetry.", "Spins are parallel out to 3.69 Å, and opposed in all of the Sc1–Sc1 pairs at 3.82 Å and in all of the Sc1–Sc2 pairs at 4.13 Å. The spins form (1 −1 0) layers 2.4 to 2.9 Å apart, two up and two down.", "This is the lowest state found from 12 collinear starts. The list's distances and energies, per Sc, are from rougher runs with fewer k-points, on the structure to which parallel spins first relaxed. With the two compared states relaxed and with the full k-points, this state lies 5.2 meV per Sc below parallel spins. The order that is lowest in the list ends 35 meV per Sc above this one. It seems to lack the change of structure that this one has. So that difference may be no coupling of the spins, and the pattern of the opposed spins is in doubt. The list leaves out further states, from +43 up.", "This order ends lower than in the list, after a relaxation that strains the crystal by up to 2.3% and shifts atoms by up to 0.25 Å.", "Parallel spins gain 30 meV per Sc by a distortion that changes the crystal's symmetry, to which an opposed order led, and the comparison allows for that."]}}